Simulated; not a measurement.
{"formula": "NbW4", "space_group": "C2/m", "property": "electric field gradients and quadrupole couplings", "method": {"name": "r²SCAN", "program": "dft", "known_error": "In our tests on 74 crystals, 83 quadrupole couplings of various elements lay typically 10% from the measured ones, and within 25% four times in five, though small ones can be far off."}, "notes": ["The gradients are for atoms at rest. Vzz is the tensor's principal value of largest size. A coupling is the size of eQVzz/h, for the isotope's tabulated quadrupole moment Q (Stone, IAEA, INDC(NDS)-0833, 2021). A site's number counts its element's sites in the structure's order.", "Spin–orbit coupling is left out, which can move the gradients at and beside W. In our tests it moved some heavy elements' by next to nothing, and Bi's in Bi₂Se₃ by over half.", "We haven't compared a gradient at W1 and W2 with measurement, so the known error doesn't cover it."], "caution": "Some of these results are doubtful; see the notes after them.", "values": {"sites": {"Nb": {"Vzz_1e21_V_per_m2": 3.25, "asymmetry": 0.22, "Vzz_axis": "along c (towards a neighbouring Nb)", "isotope": "93Nb", "quadrupole_coupling_size_MHz": 25.1, "highest_NQR_line_MHz": 4.17}, "W1": {"Vzz_1e21_V_per_m2": -4.01, "asymmetry": 0.85}, "W2": {"Vzz_1e21_V_per_m2": -4.98, "asymmetry": 0.32}}}, "structure": {"cell": {"a": 13.163, "b": 4.513, "c": 2.76, "beta": 98}, "sites": [["Nb", "2a", 0, 0, 0], ["W", "4i", 0.2009, 0, 0.7974], ["W", "4i", 0.3983, 0, 0.5987]], "relaxed_in": "r²SCAN", "starting_structure": "a calculated one from the Alexandria database"}, "ground_state": {"method": "r²SCAN", "program": "dft", "energy_above_hull_meV_per_atom": 9, "magnetic_order": "none"}, "notes_on_the_results": {"notes": ["By Löwdin's projections, Nb's d orbitals hold 4.40 electrons, and dxy + dx²−y² − (dxz + dyz)/2 − dz² is −0.04, with z along the axis of Vzz. These counts move charge from anions to cations, so they compare only between sites with like neighbours, and to about 0.03 electron. A positive imbalance makes Vzz more positive, but uneven p orbitals, which aren't counted, often outweigh it.", "At W1 and W2, a coarser mesh of k-points may change the gradient by up to a quarter, or by 0.04 × 10²¹ V/m² where it is small.", "Where the asymmetry is near 1, Vzz's sign and axis say little."]}, "run_times": {"this_property": ["r²SCAN single point with electric field gradients, 2 runs (5 atoms): 9 s (2,432 k-points) and 17 s (4,800 k-points) on 16 vCPUs (AMD EPYC).", "r²SCAN single point (5 atoms, 1,080 k-points): 21 s on 4 vCPUs (AMD EPYC).", "Together these used 8.3 vCPU-minutes."]}}